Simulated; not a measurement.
{"formula": "BaMn(CO3)F2", "space_group": "P6_3/m", "property": "magnetocrystalline anisotropy and orbital moments", "method": {"name": "r²SCAN with spin–orbit coupling, in the projected form, by second variation", "program": "dft", "known_error": "On insulators with first-row d³ or high-spin d⁵ ions in our tests, it missed the measured anisotropy by up to 0.35 meV per magnetic atom. On eight of those in the DFT code, second variation missed by up to 0.13 meV, which was half of that crystal's measured value, and gave the wrong sign for one with a tiny anisotropy. r²SCAN has no unique form for spins that can tilt. On 60 random magnets with small cells, in the DFT code but with older PAW data and coarser k-meshes, the spin–orbit part in its multicollinear form, which we trust less, differed from the projected form's by a median of 21%, and had the other sign for 6. In the projected form, second variation came within 10% of self-consistent runs for 56 of the 58 of those that had both."}, "notes": ["These values belong to the calculated collinear order, which may well not be the real one, and another order would have others.", "The anisotropy is for 0 K, and includes the dipolar energy. We haven't tested the orbital moments against measurements.", "The remaining notes are on the crystal's structure and ground state.", "In our tests on oxides of divalent Mn or Ni, the gap in r²SCAN with a U was mostly too narrow, by up to 1.8 eV.", "r²SCAN+U can choose the wrong magnetic order, or give one to a crystal that really has none."], "values": {"anisotropy_constant_MJ_per_m3": 0.043, "anisotropy_energy_meV_per_magnetic_atom": 0.028, "easy_axis": "[−0.18 −0.36 1]", "hard_axis": "[0.50 1 0.07]", "direction_is_clear_of_the_known_error": false, "orbital_moments_μB": {"spins along [−0.18 −0.36 1]": {"Mn": 0.001}, "spins along a": {"Mn": 0.002}}}, "structure": {"cell": {"a": 4.916, "c": 9.855}, "sites": [["Ba", "2b", 0, 0, 0], ["Mn", "2c", "1/3", "2/3", 0.25], ["C", "2d", "2/3", "1/3", 0.25], ["O", "6h", 0.373, 0.1278, 0.25], ["F", "4f", "1/3", "2/3", 0.042]], "relaxed_in": "r²SCAN+U (U = 1.7 eV on Mn)", "starting_structure": "a measured one from the Crystallography Open Database"}, "ground_state": {"method": "r²SCAN+U", "program": "dft", "energy_above_hull_meV_per_atom": 7, "magnetic_order": "antiferromagnetic"}, "notes_on_the_results": {"notes": ["In the calculated order, spins are opposed in 2/3 of the Mn–Mn pairs at 4.92 Å and in half at 5.69 Å. The real crystal's pattern can be another.", "Spin–orbit coupling is added to the collinear state by second variation. In r²SCAN the spin moments within atomic spheres are Mn ±4.12, F ±0.05 μB. This calculation leaves out the U, so its moments and gap differ from the ground state's. Without spin–orbit coupling, and on a rough k-mesh, the gap is about 3.6 eV.", "The easiest direction comes out as [−0.18 −0.36 1]. Spins along a cost 0.0278 meV per magnetic atom more, and along [0.50 1 0.07], the hardest, 0.0883. The barrier between the first two is K = 0.043 MJ/m³. K is less than semilocal functionals usually miss by in an insulator, so which direction is easier isn't settled. The order has less symmetry than the crystal, and this is for the domain whose spins are reversed by the shortest step along [110] and kept by that along a.", "In meV per magnetic atom, the energy along a less that along [−0.18 −0.36 1] is made of +0.0282 from spin–orbit coupling in second variation and −0.0004 from the dipolar fields between the atoms (without a sample's shape). Half the change in each element's spin–orbit energy is Ba +0.0005, Mn +0.0550, C −0.0003, O −0.0011, F −0.0250. That splits what two elements cause together equally between them, and would add up to the first part if second order were exact.", "Orbital moments are means over a site's atoms, projected on orthogonalised (Löwdin) atomic orbitals, in second variation, and positive where parallel to the atom's spin.", "The dipolar part is summed over the spin density of the run without spin–orbit coupling. It leaves out each atom's field on itself, taking an atom to be all the points that lie nearest to it. With touching spheres as the atoms, it would be −0.0156 meV per magnetic atom, in place of −0.0004.", "In its projected form, r²SCAN sees the spin density only along the direction that is being tested, so a tilt of the spins away from that direction has no exchange field.", "The finest k-mesh has 288 points, with a smearing of 0.05 eV. The directions are compared by their free energies at that smearing. The PAW data and the cutoff, of 627 eV, are the defaults of the DFT code."]}, "run_times": {"this_property": ["r²SCAN single point (32 atoms, 36 k-points, spin-polarised): 18 s on 8 vCPUs (Intel Xeon).", "NumPy and SciPy, dipolar sum over the spin density: 14 s on 8 vCPUs (Intel Xeon).", "r²SCAN single point with force-theorem magnetic anisotropy, continued from the converged state, 2 runs (32 atoms, 36 k-points, spin-polarised): 76 s and 5.7 min (288-point k-mesh for the non-self-consistent bands) on 8 vCPUs (Intel Xeon).", "Together these used 60 vCPU-minutes."]}}